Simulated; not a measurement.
{"material": "amorphous SiO₂/largely crystalline HfO₂ with an oxide layer of 50% Mg and 50% Ti", "family": "dipole layers between amorphous silica and largely crystalline hafnia", "design": {"dopant": "Mg", "codopant": "Ti", "share": 50}, "added_cations_1e14_per_cm2": {"Mg": 3.63, "Ti": 3.63}, "method": "Learned potentials made this structure. NEP89 quenched the two films, and PET-MAD relaxed them, and then, with every mass set to 25 u, melted the middle of the stack at 5000 K, held it at 3200 K for 4.5 ps, cooled it to 1400 K in 9 ps and then to 100 K, and relaxed it. r²SCAN at 500 eV (PAW, Γ point, dipole correction) then relaxed it for up to 12 steps, towards 0.12 eV/Å. Atoms tagged 0 stayed where the potentials put them, and those tagged 2 moved as one body. The undoped stacks' and crystalline oxides' values were calculated beforehand in the DFT code, with the same PAW files. A threshold shift is the vacuum step of a blank, which is the same stack with a layer of HfO₂, less this stack's.", "check_against_measurements": "This method missed its check: for six elements, differences between mean shifts were 0.32 V off, where 0.25 was allowed and predicting no change gives 0.44. That supports a large change's direction, and not its size. The other quantities are unchecked. Measured with Ti alone, in other stacks: about +0.25 V for 1 nm of its oxide (Maeng et al., Applied Physics Letters 96, 082905, 2010).", "limits": "There is no silicon channel, gate metal or fixed charge, and the layer was put at the interface by hand. The potentials have no explicit long-range electrostatics. PET-MAD's energies favour large dipoles more than r²SCAN's do, so it probably exaggerates differences between layers. The slab's free faces can set its gap. The melt's height is fixed by an assumed volume for each oxide, which the added thickness mostly repeats.", "note": "This is one small glass. Its step scatters from glass to glass by 0.6 to 1.2 V, depending on the layer, so only the mean of many is a prediction. A state's shares are as the DFT code divides it among the atoms, and another division would give other shares.", "zero_of_the_shifts": "The blank only adds HfO₂ to HfO₂, which should shift nothing, yet its vacuum step lies 0.26 ± 0.05 V from that of the stack with no layer, for an unknown cause. So the zero of these shifts is unsure by about that much, and those from the blank were mostly more negative than the measured ones. This layer's mean shift is negative from the blank and positive from the stack with no layer, so the calculation doesn't show which way it moves a threshold.", "threshold_shift_of_all_cells_V": {"mean": -0.203, "standard_error": 0.084, "cells": 128, "mean_from_the_stack_with_no_layer": 0.062}, "r2SCAN": {"vacuum_step_hafnia_less_silica_eV": -0.204, "slab_gap_eV": 2.708, "highest_filled_state_shares": {"O": 0.94, "Si": 0.0, "Hf": 0.05, "Mg": 0.0, "Ti": 0.0}, "lowest_empty_state_shares": {"O": 0.21, "Si": 0.01, "Hf": 0.02, "Mg": 0.0, "Ti": 0.76}, "threshold_shift_V": -1.385, "largest_force_left_eV_per_angstrom": 0.073, "dopants": {"Mg": {"effective_coordination_number": 4.51, "oxygen_bond_angstrom": 2.026, "share_of_its_oxygens_on_Si": 0.44, "share_of_its_oxygens_on_Hf": 0.78}, "Ti": {"effective_coordination_number": 4.5, "oxygen_bond_angstrom": 1.889, "share_of_its_oxygens_on_Si": 0.28, "share_of_its_oxygens_on_Hf": 0.83}}, "Si_O_Si_bridges": 42, "oxygens_on_one_Si": 12, "O_O_bonds": 0}, "structure_from_the_learned_potentials": {"cell_angstrom": [10.5, 10.5, 28.0], "elements": "O Si O O Si O O O O O O O Si Si O O Si Si O O Si O O O O O O Si Si O Si Si O Si Si Si O Si O O O Si Si O O O O O Si Si O O Si Si O O O O O O Si O O O O Si O O O O Si O O O O Hf O O Hf O O O O O O O Hf O O O O O O Hf O O O O Hf O O O Hf Hf O O Hf Hf O O O O O O O O Hf O Hf O Hf Hf O Hf O Hf O Hf O Hf Hf O Hf O O Hf O Hf Hf O O Hf O Hf Mg Mg O O O Ti O O O O Ti O Mg O Ti O Mg O Ti O", "tags": "11101010001001110000010010011111101100010101111100010010000101001011001012222211221111222121212211221211112221111112122212222121211121212221121111111111111111111111", "positions_angstrom": [[0.679, 4.384, 12.097], [1.986, 8.133, 11.777], [0.936, 2.157, 10.913], [10.174, 3.996, 5.057], [5.627, 9.17, 11.427], [6.128, 1.006, 5.535], [7.062, 9.581, 10.83], [4.032, 7.667, 8.159], [0.287, 7.834, 7.373], [8.171, 8.088, 7.723], [5.439, 9.833, 12.98], [9.475, 1.37, 5.449], [5.433, 10.312, 6.43], [3.397, 3.808, 9.286], [9.207, 8.133, 14.146], [9.455, 8.972, 9.747], [9.619, 8.668, 8.123], [2.504, 10.096, 6.691], [2.319, 4.42, 5.436], [2.261, 8.677, 5.889], [0.765, 8.012, 5.829], [6.935, 6.695, 9.84], [1.303, 0.606, 6.318], [10.314, 9.224, 5.218], [8.351, 6.965, 12.03], [5.412, 8.695, 6.112], [7.575, 3.194, 5.359], [0.662, 5.588, 13.135], [6.218, 0.296, 14.159], [3.4, 2.188, 9.556], [6.854, 6.504, 11.442], [8.477, 10.234, 10.355], [10.077, 4.095, 9.675], [4.936, 7.294, 6.854], [4.614, 2.418, 10.698], [0.82, 3.742, 10.638], [6.409, 2.52, 7.662], [6.594, 1.3, 8.723], [6.242, 6.45, 7.302], [2.082, 4.462, 9.939], [8.523, 5.543, 8.281], [8.61, 6.718, 13.67], [10.264, 0.127, 6.102], [8.106, 0.904, 9.299], [2.855, 8.732, 14.886], [7.465, 9.971, 14.866], [4.716, 4.043, 10.239], [5.781, 7.626, 11.914], [9.132, 2.937, 5.766], [0.816, 5.0, 5.69], [6.099, 10.469, 7.912], [2.244, 8.024, 10.166], [6.217, 2.586, 6.036], [9.75, 4.507, 8.155], [3.377, 7.986, 12.505], [9.269, 3.171, 7.37], [0.504, 5.069, 7.288], [4.152, 6.164, 5.978], [0.719, 6.55, 5.125], [4.484, 9.358, 10.272], [3.755, 4.588, 6.209], [2.618, 3.998, 17.118], [2.544, 9.824, 8.283], [3.454, 4.271, 7.772], [0.835, 7.011, 12.261], [7.463, 6.754, 8.294], [4.331, 2.093, 12.193], [9.31, 0.017, 11.714], [3.888, 0.28, 6.289], [4.923, 3.544, 5.71], [3.359, 8.733, 9.214], [9.679, 10.195, 7.565], [1.076, 4.349, 19.262], [2.657, 2.507, 20.923], [10.431, 2.499, 21.117], [4.061, 7.748, 21.413], [2.689, 0.75, 22.874], [7.941, 0.751, 22.874], [7.372, 3.315, 16.982], [1.195, 0.736, 19.018], [10.425, 5.995, 21.122], [7.935, 4.25, 22.888], [5.74, 2.536, 17.594], [8.439, 4.438, 18.215], [6.687, 7.604, 17.937], [4.343, 3.897, 14.614], [9.308, 4.246, 21.413], [2.685, 4.247, 22.883], [0.25, 0.744, 22.932], [8.916, 0.571, 19.15], [2.648, 5.993, 20.926], [7.146, 1.536, 13.714], [7.898, 5.993, 20.927], [10.421, 7.738, 17.644], [7.908, 2.509, 20.927], [10.431, 9.494, 21.114], [3.782, 0.832, 19.193], [1.738, 5.447, 14.285], [1.398, 2.498, 22.505], [7.938, 7.746, 22.878], [1.438, 7.739, 19.073], [5.496, 7.753, 22.943], [4.711, 0.872, 17.376], [0.642, 0.994, 12.43], [9.104, 7.774, 19.263], [0.978, 9.485, 17.212], [4.061, 4.25, 21.412], [6.65, 2.501, 22.51], [5.177, 9.498, 21.121], [4.056, 7.87, 19.267], [8.84, 9.35, 17.154], [6.876, 4.264, 15.355], [6.1, 10.08, 17.996], [9.826, 1.983, 13.518], [2.789, 1.334, 16.684], [0.246, 7.747, 22.938], [7.736, 9.45, 18.862], [5.501, 0.75, 22.935], [9.313, 7.744, 21.41], [5.494, 4.25, 22.941], [7.604, 8.129, 15.91], [4.067, 0.751, 21.409], [2.686, 7.746, 22.88], [6.645, 5.999, 22.513], [5.182, 2.502, 21.12], [2.165, 2.692, 18.73], [5.174, 6.001, 21.126], [2.372, 9.564, 18.884], [2.655, 9.497, 20.924], [2.462, 5.788, 18.79], [10.176, 0.75, 17.579], [7.195, 6.603, 14.437], [1.397, 9.494, 22.505], [8.88, 6.777, 16.733], [7.907, 9.497, 20.925], [1.979, 10.432, 15.543], [0.243, 4.245, 22.939], [9.318, 0.746, 21.407], [6.648, 9.498, 22.507], [3.629, 9.447, 17.256], [5.53, 8.344, 15.676], [1.394, 5.994, 22.509], [4.525, 6.328, 14.423], [3.111, 5.161, 15.66], [7.896, 6.231, 18.776], [3.844, 2.083, 14.006], [5.872, 1.586, 10.118], [3.685, 4.23, 19.347], [0.354, 2.58, 17.516], [4.813, 7.987, 17.582], [6.452, 5.175, 12.295], [9.675, 5.532, 13.797], [1.123, 9.472, 12.129], [0.982, 6.077, 17.196], [8.796, 1.099, 14.664], [10.437, 0.302, 15.396], [9.791, 8.59, 12.226], [8.533, 1.826, 16.358], [5.836, 5.009, 14.083], [3.824, 6.461, 17.116], [10.402, 4.459, 17.672], [2.119, 1.051, 13.84], [4.318, 8.15, 14.135], [4.982, 0.756, 15.116]]}, "structure_after_r2SCAN": {"cell_angstrom": [10.5, 10.5, 28.0], "elements": "O Si O O Si O O O O O O O Si Si O O Si Si O O Si O O O O O O Si Si O Si Si O Si Si Si O Si O O O Si Si O O O O O Si Si O O Si Si O O O O O O Si O O O O Si O O O O Si O O O O Hf O O Hf O O O O O O O Hf O O O O O O Hf O O O O Hf O O O Hf Hf O O Hf Hf O O O O O O O O Hf O Hf O Hf Hf O Hf O Hf O Hf O Hf Hf O Hf O O Hf O Hf Hf O O Hf O Hf Mg Mg O O O Ti O O O O Ti O Mg O Ti O Mg O Ti O", "tags": "11101010001001110000010010011111101100010101111100010010000101001011001012222211221111222121212211221211112221111112122212222121211121212221121111111111111111111111", "positions_angstrom": [[0.685, 4.352, 12.07], [1.834, 8.107, 11.628], [0.909, 2.136, 10.775], [10.174, 3.996, 5.057], [5.557, 9.208, 11.3], [6.128, 1.006, 5.535], [6.991, 9.576, 10.689], [4.032, 7.667, 8.159], [0.287, 7.834, 7.373], [8.171, 8.088, 7.723], [5.248, 9.946, 12.764], [9.475, 1.37, 5.449], [5.433, 10.312, 6.43], [3.404, 3.818, 9.285], [9.147, 8.165, 14.089], [9.435, 8.993, 9.742], [9.619, 8.668, 8.123], [2.504, 10.096, 6.691], [2.319, 4.42, 5.436], [2.261, 8.677, 5.889], [0.765, 8.012, 5.829], [6.882, 6.734, 9.806], [1.303, 0.606, 6.318], [10.314, 9.224, 5.218], [8.278, 7.022, 11.981], [5.412, 8.695, 6.112], [7.575, 3.194, 5.359], [0.544, 5.632, 12.999], [6.071, 0.47, 13.86], [3.424, 2.205, 9.574], [6.792, 6.556, 11.403], [8.425, 10.236, 10.317], [10.068, 4.131, 9.674], [4.936, 7.294, 6.854], [4.648, 2.472, 10.697], [0.819, 3.732, 10.601], [6.409, 2.52, 7.662], [6.594, 1.3, 8.723], [6.242, 6.45, 7.302], [2.084, 4.467, 9.925], [8.523, 5.543, 8.281], [8.531, 6.755, 13.621], [10.264, 0.127, 6.102], [8.113, 0.925, 9.269], [2.717, 8.863, 14.572], [7.326, 10.106, 14.482], [4.741, 4.079, 10.193], [5.721, 7.694, 11.867], [9.132, 2.937, 5.766], [0.816, 5.0, 5.69], [6.099, 10.469, 7.912], [2.109, 7.987, 10.024], [6.217, 2.586, 6.036], [9.75, 4.507, 8.155], [3.235, 7.85, 12.307], [9.269, 3.171, 7.37], [0.504, 5.069, 7.288], [4.152, 6.164, 5.978], [0.719, 6.55, 5.125], [4.387, 9.361, 10.202], [3.755, 4.588, 6.209], [2.361, 4.269, 16.833], [2.544, 9.824, 8.283], [3.454, 4.271, 7.772], [0.638, 7.014, 12.063], [7.463, 6.754, 8.294], [4.38, 2.23, 12.207], [9.167, 0.012, 11.727], [3.888, 0.28, 6.289], [4.923, 3.544, 5.71], [3.292, 8.698, 9.177], [9.679, 10.195, 7.565], [0.776, 4.769, 18.922], [2.341, 2.942, 20.588], [10.115, 2.933, 20.783], [3.745, 8.183, 21.078], [2.373, 1.184, 22.539], [7.625, 1.185, 22.54], [7.297, 3.443, 16.879], [0.919, 1.128, 18.644], [10.109, 6.43, 20.787], [7.619, 4.684, 22.554], [5.592, 2.786, 17.404], [8.243, 4.718, 18.052], [6.437, 7.926, 17.647], [4.235, 4.055, 14.516], [8.992, 4.68, 21.079], [2.369, 4.682, 22.549], [-0.066, 1.178, 22.598], [8.616, 0.989, 18.713], [2.332, 6.427, 20.591], [6.998, 1.668, 13.307], [7.582, 6.428, 20.593], [10.178, 8.098, 17.364], [7.592, 2.944, 20.593], [10.116, 9.928, 20.779], [3.484, 1.216, 18.838], [1.656, 5.685, 14.11], [1.083, 2.932, 22.171], [7.622, 8.181, 22.544], [1.13, 8.148, 18.798], [5.18, 8.188, 22.608], [4.469, 1.216, 17.058], [0.521, 1.032, 12.311], [8.814, 8.195, 18.961], [0.733, 9.838, 16.896], [3.745, 4.684, 21.078], [6.334, 2.936, 22.175], [4.861, 9.932, 20.786], [3.747, 8.317, 18.938], [8.605, 9.643, 16.817], [6.806, 4.366, 15.245], [5.768, 10.316, 17.686], [9.677, 2.242, 13.146], [2.654, 1.647, 16.139], [-0.07, 8.181, 22.603], [7.482, 9.826, 18.528], [5.185, 1.184, 22.601], [8.997, 8.179, 21.075], [5.178, 4.684, 22.607], [7.399, 8.348, 15.656], [3.751, 1.186, 21.074], [2.37, 8.181, 22.546], [6.329, 6.433, 22.178], [4.866, 2.937, 20.786], [1.827, 3.11, 18.458], [4.858, 6.436, 20.792], [2.109, 9.959, 18.561], [2.339, 9.931, 20.59], [2.193, 6.209, 18.488], [9.939, 1.088, 17.172], [7.082, 6.702, 14.318], [1.082, 9.928, 22.171], [8.641, 6.991, 16.6], [7.591, 9.931, 20.591], [1.857, 10.558, 15.256], [-0.072, 4.68, 22.605], [9.002, 1.18, 21.073], [6.332, 9.933, 22.173], [3.332, 9.8, 16.884], [5.347, 8.602, 15.391], [1.078, 6.428, 22.175], [4.495, 6.46, 14.271], [3.024, 5.41, 15.455], [7.66, 6.558, 18.468], [3.655, 2.258, 13.954], [5.877, 1.59, 10.119], [3.395, 4.664, 19.028], [0.042, 2.957, 17.146], [4.594, 8.366, 17.289], [6.387, 5.211, 12.203], [9.572, 5.54, 13.701], [1.031, 9.473, 11.994], [0.776, 6.48, 16.886], [8.636, 1.316, 14.236], [10.292, 0.462, 14.898], [9.707, 8.615, 12.188], [8.338, 1.984, 15.966], [5.747, 5.082, 13.973], [3.614, 6.799, 16.872], [10.14, 4.876, 17.297], [2.061, 1.14, 13.539], [4.197, 8.258, 13.872], [4.932, 0.968, 14.893]]}, "run_times": ["melt and quench of 2 cells with the learned potential PET-MAD, 64 runs (164 atoms): 3,174 to 5,339 s each on 4 vCPUs (AMD EPYC, Intel Xeon).", "r²SCAN relaxation, 128 runs (164 atoms): 105 to 850 s each on 16 vCPUs (AMD EPYC, Intel Xeon).", "HSE06 single point, 4 runs (164 atoms): 424 to 1,184 s each on 16 vCPUs (AMD EPYC, Intel Xeon)."]}